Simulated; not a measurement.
{"formula": "Ce(IO3)2F2", "space_group": "Pna2_1", "property": "spin–orbit splittings at the band edges", "method": {"name": "r²SCAN with spin–orbit coupling", "program": "dft", "known_error": "In our tests on 11 semiconductors with no atom heavier than tellurium, r²SCAN's split-off energies were typically 5% under the measured ones (in Carrier and Wei, arXiv:cond-mat/0403409), while its gaps are usually too narrow, and its spin splittings have had only one test against measurement (Sakano et al., arXiv:1205.3005)."}, "notes": ["The bands, and so the gap, were made self-consistent with spin–orbit coupling, with no atom moved.", "Coordinates of k are in the reciprocal axes of the conventional cell.", "The remaining notes are on the crystal's structure and ground state.", "The gap in r²SCAN is typically 20 to 30% too narrow, by our tests.", "With spin–orbit coupling a gap in r²SCAN is usually too narrow, so it needn't be nearer the real one than the gap without."], "caution": "The crystal's structure or ground state is in some doubt; see the notes after the results.", "structure": {"cell": {"a": 8.132, "b": 6.918, "c": 11.896}, "sites": [["Ce", "4a", 0.1816, 0.1197, 0], ["I", "4a", 0.085, 0.6256, 0.1427], ["I", "4a", 0.2017, 0.1616, 0.3277], ["O", "4a", -0.0016, 0.9393, 0.8511], ["O", "4a", 0.0486, 0.8711, 0.0912], ["O", "4a", 0.1269, 0.4534, 0.6398], ["O", "4a", 0.1584, 0.2627, 0.1879], ["O", "4a", 0.169, 0.5208, 0.0163], ["O", "4a", 0.1702, 0.3878, 0.403], ["F", "4a", 0.0717, 0.7662, 0.507], ["F", "4a", 0.1997, 0.2631, 0.8424]], "relaxed_in": "r²SCAN", "starting_structure": "a measured one from the Crystallography Open Database"}, "values": {"r²SCAN_gap_without_the_coupling_eV": 1.59, "r²SCAN_gap_with_the_coupling_eV": 1.46, "valence_top_at": "near k = (0, 0.17, 0)", "conduction_bottom_at": "near k = (0, 0.42, 0)", "valence_spin_splitting_meV": 7, "valence_spin_splitting_coefficient_α_eV_Å": "under 0.05", "conduction_spin_splitting_meV": 4, "conduction_spin_splitting_coefficient_α_eV_Å": "under 0.05"}, "ground_state": {"method": "r²SCAN", "program": "dft", "energy_above_hull_meV_per_atom": 0, "magnetic_order": "none"}, "notes_on_the_results": {"notes": ["Without the coupling, neither edge is a threefold level that lies clear of the other bands, so no split-off energy is given.", "Spins at the valence edge: the band's two branches lie 6.9 meV apart. The edge lies 0.151 Å⁻¹ from Γ, where time reversal makes them meet, and 4.4 meV higher than the band there. Near Γ they have no splitting that is linear in k, or one with a coefficient under 0.05 eV Å. The fit gives about 0.025, which is too small to be resolved here.", "Spins at the conduction edge: the band's two branches lie 4.1 meV apart. The edge lies 0.076 Å⁻¹ from the zone-boundary point k = (0, 0.5, 0), where time reversal makes them meet, and 1.8 meV lower than the band there. Near that point they have no splitting that is linear in k, or one with a coefficient under 0.05 eV Å. The fit gives about 0.034, which is too small to be resolved here.", "The remaining notes are on the crystal's structure and ground state.", "The ground state's band edges weren't searched for again with spin–orbit coupling, so its gap with that may be too wide."]}, "run_times": {"this_property": ["r²SCAN+SOC single point with band energies (44 atoms, 18 k-points, with a search for the band edges over many further k-points): 5.7 min on 16 vCPUs (AMD EPYC)."]}}